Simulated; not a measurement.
{"formula": "NiPd3", "space_group": "Pm-3m", "property": "band gap", "method": {"name": "HSE06, without phonons or spin–orbit coupling", "program": "dft", "known_error": "In our tests HSE06 closed several narrow gaps, of up to 0.3 eV, and an optical one of 0.75 eV. A zero can also be false where the real crystal has a lower symmetry."}, "notes": ["The remaining notes are on the crystal's structure and ground state.", "r²SCAN can give a metal moments that are too large, or that the real one lacks, and can choose the wrong order."], "values": {"band_gap_eV": 0.0}, "structure": {"cell": {"a": 3.826}, "sites": [["Ni", "1a", 0, 0, 0], ["Pd", "3c", 0, 0.5, 0.5]], "relaxed_in": "r²SCAN", "starting_structure": "a calculated one from the Alexandria database"}, "ground_state": {"method": "r²SCAN", "program": "dft", "energy_above_hull_meV_per_atom": 51, "band_gap_eV": 0.0, "magnetic_order": "ferromagnetic"}, "notes_on_the_results": {"notes": ["Neither spin has a gap at the Fermi level in HSE06.", "The remaining notes are on the crystal's structure and ground state.", "The crystal lies 51 meV per atom above another structure of this formula, one built by analogy with a form of NiPdPt₂, in space group P4/mmm."]}, "run_times": {"this_property": ["HSE06 single point with band energies (4 atoms, 256 k-points, bands at 9 k-points, spin-polarised): 2.1 min on 16 vCPUs (AMD EPYC).", "HSE06 single point (4 atoms, 256 k-points, spin-polarised): 23 s on 16 vCPUs (AMD EPYC).", "Together these used 39 vCPU-minutes."]}}